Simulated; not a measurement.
{"formula": "LiCuF6", "space_group": "C2/c", "property": "spin–orbit splittings at the band edges", "method": {"name": "r²SCAN with spin–orbit coupling", "program": "dft", "known_error": "In our tests on 11 semiconductors with no atom heavier than tellurium, r²SCAN's split-off energies were typically 5% under the measured ones (in Carrier and Wei, arXiv:cond-mat/0403409), while its gaps are usually too narrow, and its spin splittings have had only one test against measurement (Sakano et al., arXiv:1205.3005)."}, "notes": ["The bands, and so the gap, were made self-consistent with spin–orbit coupling, with no atom moved.", "The crystal has an inversion, which with time reversal keeps every level twofold, so no band's spins are split.", "Coordinates of k are in the reciprocal axes of the conventional cell.", "The remaining notes are on the crystal's structure and ground state.", "In our tests on oxides and fluorides of Cu or Ag that is beyond divalent, the gap in r²SCAN was typically 45 to 65% narrower than HSE06's, which may itself be too wide."], "values": {"r²SCAN_gap_without_the_coupling_eV": 0.92, "r²SCAN_gap_with_the_coupling_eV": 0.92, "valence_top_at": "Γ", "conduction_bottom_at": "zone-boundary point k = (1, 0, 0)", "valence_spin_splitting_meV": 0, "valence_spin_splitting_coefficient_α_eV_Å": 0, "conduction_spin_splitting_meV": 0, "conduction_spin_splitting_coefficient_α_eV_Å": 0}, "structure": {"cell": {"a": 7.933, "b": 5.701, "c": 8.429, "beta": 92.08}, "sites": [["Li", "4e", 0, 0.5304, 0.25], ["Cu", "4c", 0.25, 0.25, 0], ["F", "8f", 0.0701, 0.1852, 0.8789], ["F", "8f", 0.127, 0.2577, 0.17], ["F", "8f", 0.2028, 0.4521, 0.4666]], "relaxed_in": "r²SCAN", "starting_structure": "a calculated one from the Alexandria database"}, "ground_state": {"method": "r²SCAN", "program": "dft", "energy_above_hull_meV_per_atom": 122, "magnetic_order": "none"}, "notes_on_the_results": {"notes": ["Without the coupling, neither edge is a threefold level that lies clear of the other bands, so no split-off energy is given.", "The remaining notes are on the crystal's structure and ground state.", "Another structure of this formula, one built by analogy with a form of LiAuF₆, in space group R-3, lies 14 meV per atom below the crystal."]}, "run_times": {"this_property": ["r²SCAN+SOC single point with band energies (16 atoms, 96 k-points, with a search for the band edges over many further k-points): 17 s on 16 vCPUs (Intel Xeon)."]}}